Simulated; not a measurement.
{"step": "CH3* → CH2* + H*", "face": "Mo(321)", "about": "Part of a network of reactions for the thermal atomic layer deposition of Mo on itself. The slab was cut from the crystal at rev-vdW-DF2's lattice (a = 3.149 Å), and is 8.2 Å thick, with its lowest 45% of atoms held. It has narrow (110) terraces, between close-packed steps. In rev-vdW-DF2's tests of this slab with Cl, CO and an adatom, a finer k-mesh than the energies' moved an energy of adsorption by up to 0.02 eV (0.9%), a wider cell (where the site was the same) by 0.010 eV (0.5%), and more held layers by 0.007 eV (0.4%), where the percentages are of those energies' mean size.", "method": "Plane-wave PAW DFT in our DFT code. rev-vdW-DF2 made the structures and vibrations, from starts that learned potentials proposed, and r²SCAN+rVV10, optB88-vdW and RPBE are single points on those structures. optB88-vdW is close kin to rev-vdW-DF2, so their agreement shows little, and RPBE has no dispersion, so it binds large fragments too weakly. A star marks what is adsorbed. Each fragment is alone in its cell on a clean face, where a film that grows is crowded and rough. Energies are electronic, with no zero-point energy unless they say so. The slab is Mo66, with its lowest 30 atoms held, in a cell of 1.11 nm² by 22.5 Å, with a dipole correction. Its k-mesh is 2×2 shifted for structures and 3×3 for energies, which are extrapolated from a Gaussian smearing of 0.2 eV. Each energy had a search for lower electronic states. rev-vdW-DF2's also tested for a magnet, and the other methods have spin only where it found one. Wavenumbers are with the slab held still, so by the reduced mass the stretch of a bond to one of its atoms is too low, by up to about half where that atom is much the lighter. Reactants and products are each at their lowest found, and apart, from runs that aren't among those timed here. Atoms count as bonded within 1.22 times the sum of their covalent radii plus 0.1 Å, and hollows of different stacking aren't told apart.", "search": "The learned potential PET-MAD began 18 scans and 40 guesses with the bonds half made, and refined the lowest, which it also tried at 24 other places. Another learned potential climbed from 32 copies of the lowest tops. DFT tried 2 of the lowest paths, and a lower one may exist. Moves between sites and conformers are taken to be faster than the step. One calculator jumped between all these structures, which is the likely cause of any warning on its trajectory's energy.", "known_errors": ["Against 15 barriers of small molecules on Ru, Rh, Ir and NiAl, derived from measurements (three are those of functionals that match molecular beams, one of them RPBE), the mean absolute error was 0.41 eV (46% of the mean size) in rev-vdW-DF2, 0.50 (55%) in r²SCAN+rVV10, 0.35 (39%) in optB88-vdW and 0.16 (18%) in RPBE. On average rev-vdW-DF2 put the 7 from the gas 0.56 eV (77%) too low, the 5 splittings on the surface 0.29 eV (31%) too low and the 3 recombinations 0.28 eV (22%) too high. In rev-vdW-DF2, 29 differences between them of over 0.2 eV (0.87 on average) were 58% off, and 86% had the right sign. So rev-vdW-DF2 missed our pass mark (0.2 eV and 25%, with differences under 50% off and 85% right in sign). RPBE met it. Trends between faces are barely tested. No measured case had a halogen, a precursor or a large ligand, or was on Mo or a silicide.", "A random 162 steps were searched again on PET-MAD alone, about three times as hard and from another seed. In rev-vdW-DF2 its top was over 0.1 eV lower (about 14% of a typical barrier) in 24, and that much higher in 11. Only 10 of the lower ones were converged saddles that lead to the products, and those were at most 0.5 eV lower.", "As a test of the program alone, VASP made r²SCAN+rVV10 single points on the same structures for 1099 steps of smaller fragments without spin. Its barriers differed from our DFT code's by a mean 0.004 eV (0.6% of their mean size), and by at most 0.03."], "outcome": "The top is a saddle that was converged on DFT's forces, with a negative curvature along its mode. DFT relaxations from its two sides gave the structures before and after it. Those could stop at 0.05 eV/Å, so either may be a shelf and no true minimum.", "top_above_the_reactants_eV": {"rev-vdW-DF2": 0.7, "r²SCAN+rVV10": 0.75, "optB88-vdW": 0.82, "RPBE": 0.94, "range": "0.24 eV, 30% of their mean size (0.12 eV without RPBE)"}, "reaction_energy_eV": {"rev-vdW-DF2": -0.08, "r²SCAN+rVV10": -0.16, "optB88-vdW": -0.02, "RPBE": 0.04, "range": "0.20 eV, of values near zero (0.14 eV without RPBE)", "signs": "differ, but only by RPBE's"}, "rates": {"about": "By transition-state theory, at kT/h over the highest in free energy of the top and the two sides, with no tunnelling, diffusion or count of equivalent paths. Where two fragments meet, a constant is per site, and is to be multiplied by both coverages. The adsorbate's atoms vibrate harmonically on a rigid slab, with imaginary modes and those under 50 cm⁻¹ raised to that, which understates the entropy of what is loosely bound.", "°C": [200, 300, 400], "forward": {"rev-vdW-DF2_zero_point_change_to_the_top_eV": -0.15, "rev-vdW-DF2_prefactor_over_the_top_at_300_°C_per_s": "2.4e+12", "log10_rate_constant_per_s": {"rev-vdW-DF2": [6.5, 7.5, 8.3], "r²SCAN+rVV10": [6.0, 7.1, 8.0], "optB88-vdW": [5.3, 6.5, 7.4], "RPBE": [4.0, 5.5, 6.5], "range": [2.5, 2.0, 1.8], "range_without_RPBE": [1.2, 1.0, 0.9]}}, "backward": {"rev-vdW-DF2_zero_point_change_to_the_top_eV": 0.0, "rev-vdW-DF2_prefactor_over_the_top_at_300_°C_per_s": "5.0e+12", "log10_rate_constant_per_s": {"rev-vdW-DF2": [4.4, 5.8, 6.9], "r²SCAN+rVV10": [3.1, 4.8, 6.0], "optB88-vdW": [3.8, 5.3, 6.5], "RPBE": [3.2, 4.8, 6.0], "range": [1.3, 1.0, 0.9], "range_without_RPBE": [1.3, 1.0, 0.9]}}}, "in_rev-vdW-DF2": {"apart": {"CH3*": "C to 2 Mo", "CH2*": "C to 3 Mo; H to 1 Mo", "H*": "H to 2 Mo"}, "along_the_path": {"before": {"eV_against_the_top_on_the_structures_mesh": -0.68, "parting_C1–H2_Å": 1.11, "bonded": "C to 2 Mo"}, "top": {"eV_against_the_top_on_the_structures_mesh": 0.0, "parting_C1–H2_Å": 1.53, "bonded": "C to 3 Mo; H to 1 Mo"}, "after": {"eV_against_the_top_on_the_structures_mesh": -0.35, "parting_C1–H2_Å": 2.34, "bonded": "C to 3 Mo; H to 3 Mo; H to 1 Mo"}}, "at_the_top": {"bonds_to_the_slab_Å": {"C1–Mo(s)": [2.19, 2.29, 2.34], "H2–Mo(s)": [1.88]}, "own_bonds_Å": {"C1–H3": 1.13, "C1–H4": 1.11}, "bader_charge_e": -0.81, "bader_charges_e": {"C1": -0.69, "H2": -0.18, "H3": 0.01, "H4": 0.05}, "work_function_eV": {"clean": 4.45, "with_it": 4.34}, "d_band_centre_of_the_bonded_atoms_when_clean_eV": -0.18, "largest_move_of_a_slab_atom_Å": 0.15, "wavenumbers_cm-1": "971i 296 304 328 454 506 856 883 1282 1413 2703 2886", "structure_Å": "C1 0.00 0.00 0.91; H2 0.92 1.05 0.30; H3 0.84 -0.55 1.42; H4 -0.40 0.69 1.68; Mo(s) 0.18 0.57 -1.36; Mo(s) -2.00 -0.28 0.06; Mo(s) 0.15 -2.10 0.01"}}, "run_times": ["a search for a fragment's poses with the learned potential PET-MAD (70 atoms): 120 s on 16 vCPUs (Intel Xeon).", "a search for a step's saddles with the learned potential PET-MAD (70 atoms): 395 s on 16 vCPUs (AMD EPYC).", "rev-vdW-DF2 search for a saddle and its ends in our DFT code, with the learned potential PET-MAD choosing the steps (70 atoms): 430 s on 16 vCPUs (AMD EPYC).", "rev-vdW-DF2 relaxation of a slab in our DFT code (66 atoms): 29 s on 16 vCPUs (AMD EPYC).", "rev-vdW-DF2 single point on a slab in our DFT code, with a search for lower electronic states, 3 runs (66 to 70 atoms): 15 to 348 s each on 16 vCPUs (AMD EPYC, Intel Xeon).", "r²SCAN+rVV10 single point on a slab in our DFT code, with a search for lower electronic states, 2 runs (66 to 70 atoms): 106 to 109 s each on 16 vCPUs (AMD EPYC).", "optB88-vdW single point on a slab in our DFT code, with a search for lower electronic states, 2 runs (66 to 70 atoms): 31 to 217 s each on 16 vCPUs (AMD EPYC, Intel Xeon).", "RPBE single point on a slab in our DFT code, with a search for lower electronic states, 2 runs (66 to 70 atoms): 29 to 204 s each on 16 vCPUs (AMD EPYC, Intel Xeon).", "searches for saddles and their ends with a learned potential, and not DFT (70 atoms): 5 s on one shared H100.", "rev-vdW-DF2 force constants of an adsorbate by finite differences in our DFT code (70 atoms): 250 s on 16 vCPUs (AMD EPYC)."]}